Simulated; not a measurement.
{"formula": "LaCuTeS", "space_group": "P2_1/c", "property": "point defect", "of": {"defect": "N on S's site"}, "method": {"name": "HSE06 supercell at one k-point, with the atoms held where r²SCAN left them after a search in PBEsol, and corrected for its size", "program": "VASP 6.6.1, with our DFT code for the band gap and the permittivities, and pydefect 0.10.1 for the correction", "known_error": "Only two deep acceptors' levels were checked, which were 0.06 and 0.13 eV deeper than measured."}, "notes": ["Charges from +1 to −1 were calculated, in a supercell of 48 atoms whose images lie 10.2 Å apart. There, at one mean-value k-point, away from Γ, VASP relaxed ten defect structures with PBEsol, and then, with r²SCAN, the best at each charge that the defect held. A relaxation stops, often at its first step in the second functional, once it is predicted to gain under 4 meV more in the first or 8 meV in the second, and that gain is counted. One that runs out of steps may have up to 50 meV left. The size correction (after Kumagai and Oba) uses a static permittivity of 20 to 26 by axis.", "Only the nearest neighbours are listed, so longer bonds may be left out.", "A shallow level's depth isn't the hybrid's own, since the model takes its mass and permittivity from the study in r²SCAN.", "The remaining notes are on the crystal's structure and ground state.", "r²SCAN puts Cu's and Ag's filled d levels too high, so such a compound's gap is typically 0.6 to 1.1 eV too narrow, and can close.", "With spin–orbit coupling a gap in r²SCAN is usually too narrow, so it needn't be nearer the real one than the gap without."], "caution": "Some of these results are doubtful; see the notes after them.", "values": {"host_band_gap_eV": 1.07, "stable_charges": [0, -1], "transition_levels": [{"charges": "0/-1", "above_valence_band_eV": 0.01, "below_conduction_band_eV": 1.05, "kind": "shallow acceptor"}]}, "structure": {"cell": {"a": 6.514, "b": 7.792, "c": 7.512, "beta": 94.69}, "sites": [["La", "4e", 0.1428, 0.0292, 0.2765], ["Cu", "4e", 0.4289, 0.6541, 0.4564], ["Te", "4e", 0.3805, 0.1088, 0.7228], ["S", "4e", 0.0948, 0.7277, 0.4999]], "relaxed_in": "r²SCAN", "starting_structure": "a measured one from the Crystallography Open Database"}, "ground_state": {"method": "r²SCAN", "program": "our DFT code", "energy_above_hull_meV_per_atom": 0, "magnetic_order": "none"}, "notes_on_the_results": {"notes": ["VASP then ran HSE06 on two of the defect's structures and on the perfect cell, with the atoms held. Those are the states that were stable in r²SCAN or might become so, and the hybrid hasn't tested any other charge. The valence-band top is the perfect cell's highest level, moved by r²SCAN's step from its k-point to the true top, and the gap of 1.1 eV is HSE06's by our DFT code. These values leave out spin–orbit coupling, which narrows the ground state's gap by 0.14 eV.", "As the Fermi level rises through the gap, the defect's charge goes from 0 to −1. (0/−1) is shallow: no deeper state of its hole was found, and a hydrogen-like model with a calculated band mass of 0.53 free-electron masses binds it by roughly 0.015 eV. No positive state was found to be stable in the gap.", "Counting from the valence-band top, the study from r²SCAN's energies, in the same gap, has (0/−1) shallow, about 0.015 eV from the valence-band top by a hydrogen-like model.", "At a charge of −1, it has 1 Cu at 2.02 Å and 3 La at 2.39 to 2.52 Å, where S had 1 Cu at 2.30 Å and 4 La at 2.88 to 3.04 Å (of which 1 La is now 3.41 Å away), and lies 0.3 Å off the site.", "In HSE06 some of the charge is in a band at a charge of 0, so that state is left out.", "Much of the conduction-band bottom lies on La, whose 4f levels r²SCAN misplaces, so the defect's levels are less sure than usual.", "These further numbers aren't settled. A state at a charge of 0 isn't counted, since some of the charge is in a band. If it is counted, then by HSE06's own states, at 0 and −1, (0/−1) lies 0.10 eV inside the valence band. The energy of so spread a hole depends on the cell. At its one k-point, the perfect crystal's highest filled level lies 0.26 eV below the valence-band top, and the hole gains up to 0.11 eV by exchange with itself."]}, "run_times": {"this_property": ["Our DFT code, r²SCAN single point (16 atoms, 24 k-points): 17 s on 4 vCPUs (AMD EPYC).", "Our DFT code, HSE06 single point, 2 runs (16 atoms, 48 k-points): 2.9 min each on 32 vCPUs (AMD EPYC).", "Our DFT code, r²SCAN single point with band energies (16 atoms, 54 k-points, bands at 4 k-points): 23 s on 4 vCPUs (AMD EPYC).", "Our DFT code, r²SCAN DFPT Γ-point phonons, permittivity and Born charges with their ground state (16 atoms, 112 k-points, further k-points of its own for the field's response): 10 min on 16 vCPUs (AMD EPYC).", "pydefect, finite-size charge corrections, 10 runs: 2 to 3 s each on 4 vCPUs, summing to 27 s.", "Its runs, timed or not, include those on the perfect crystal, and the semilocal search for the defect's structures."]}}